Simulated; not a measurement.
{"formula": "MgMnGeO4", "space_group": "Pnma", "property": "band gap and magnetic moments under pressure", "method": {"name": "r²SCAN+U (U = 1.7 eV on Mn), from cells of slightly less and more volume with the shape and atoms relaxed, at 0 K", "program": "dft", "known_error": "In our tests of r²SCAN on nine mostly stiff crystals without moments, the gap's dE/d ln V was on average 1.0 eV from the measured one and its dE/dP 7 meV per GPa, though a soft crystal's error per GPa can be many times that, and those tests say nothing of a magnet's slopes."}, "notes": ["The remaining notes are on the crystal's structure and ground state.", "In our tests on oxides of divalent Mn or Ni, the gap in r²SCAN with a U was mostly too narrow, by up to 1.8 eV.", "r²SCAN+U can choose the wrong magnetic order, or give one to a crystal that really has none."], "values": {"gap_slope_with_pressure_meV_per_GPa": -18.9, "gap_slope_with_log_volume_eV": 2.25, "least_direct_gap_slope_with_log_volume_eV": 2.1, "log_moment_slope_with_log_volume": 0.07, "hydrostatic_bulk_modulus_GPa": 119}, "structure": {"cell": {"a": 10.64, "b": 6.178, "c": 4.954}, "sites": [["Mg", "4a", 0, 0, 0], ["Mn", "4c", 0.2223, 0.25, 0.5103], ["Ge", "4c", 0.4102, 0.25, 0.0692], ["O", "4c", 0.058, 0.25, 0.2585], ["O", "4c", 0.4145, 0.25, 0.7194], ["O", "8d", 0.158, 0.5249, 0.7335]], "relaxed_in": "r²SCAN+U (U = 1.7 eV on Mn)", "starting_structure": "a calculated one from the Materials Project"}, "ground_state": {"method": "r²SCAN+U", "program": "dft", "energy_above_hull_meV_per_atom": 4, "band_gap_eV": 2.4, "magnetic_order": "antiferromagnetic"}, "notes_on_the_results": {"notes": ["With 2% less and more volume (steps of 0.02 in ln V), and the shape and atoms relaxed, in the same magnetic order, the pressure changes by +2.49 and −2.28 GPa, which is a bulk modulus of 119 GPa. Each 1% of volume changes a by 0.47%, b by 0.32% and c by 0.21%.", "The r²SCAN+U gap changes by −47 meV when squeezed and by +43 meV when stretched, so dE/d ln V is 2.25 eV and dE/dP is −18.9 meV per GPa.", "The least direct gap changes by −43 meV when squeezed and by +41 meV when stretched, so its dE/d ln V is 2.10 eV and its dE/dP is −17.6 meV per GPa.", "The integral of the spin density's size, which is 0.70 μB per atom, changes by −0.14% when squeezed and by +0.14% when stretched, so d ln m/d ln V is 0.07."]}, "run_times": {"this_property": ["r²SCAN+U relaxation in a fixed cell, 6 runs (28 atoms, 120 k-points, spin-polarised): from 63 s (3 steps) to 3.0 min (5 steps) on 16 vCPUs (Intel Xeon), summing to 12 min.", "r²SCAN+U single point with band energies, 3 runs (28 atoms, 120 k-points, spin-polarised): from 37 s (bands at 50 k-points) to 83 s (bands at 39 k-points) on 16 vCPUs, summing to 3.1 min.", "Together these used 4.0 vCPU-hours."]}}